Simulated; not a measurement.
{"formula": "MoPd2Pt3", "space_group": "Cmmm", "property": "electric field gradients and quadrupole couplings", "method": {"name": "r²SCAN", "program": "our DFT code", "known_error": "These runs use's own PAW data, which differ from the ground state's."}, "notes": ["The gradients are for atoms at rest. Vzz is the tensor's principal value of largest size. A coupling is the size of eQVzz/h, for the isotope's tabulated quadrupole moment Q (Stone, IAEA, INDC(NDS)-0833, 2021). A site's number counts its element's sites in the structure's order.", "Spin–orbit coupling is left out, which can move the gradients at and beside Pt. In our tests it moved some heavy elements' by next to nothing, and Bi's in Bi₂Se₃ by over half."], "caution": "Some of these results are doubtful; see the notes after them.", "structure": {"cell": {"a": 3.918, "b": 11.696, "c": 3.945}, "sites": [["Mo", "2a", 0, 0, 0], ["Pd", "4i", 0, 0.339, 0], ["Pt", "2c", 0.5, 0, 0.5], ["Pt", "4j", 0, 0.1636, 0.5]], "relaxed_in": "r²SCAN", "starting_structure": "a calculated one from the Alexandria database"}, "values": {"sites": {"Mo": {"Vzz_1e21_V_per_m2": 1.87, "asymmetry": 0.8, "isotope": "95Mo", "quadrupole_coupling_size_MHz": 0.995, "highest_NQR_line_MHz": 0.272}, "Pd": {"Vzz_1e21_V_per_m2": -4.45, "asymmetry": 0.58, "isotope": "105Pd", "quadrupole_coupling_size_MHz": 71.0, "highest_NQR_line_MHz": 20.1}, "Pt1": {"Vzz_1e21_V_per_m2": -9.46, "asymmetry": 0.48, "Vzz_axis": "along b"}, "Pt2": {"Vzz_1e21_V_per_m2": -4.71, "asymmetry": 0.2, "Vzz_axis": "along a"}}}, "ground_state": {"method": "r²SCAN", "program": "our DFT code", "energy_above_hull_meV_per_atom": 33, "magnetic_order": "none"}, "notes_on_the_results": {"notes": ["By Löwdin's projections in our DFT code, Pt1's d orbitals hold 8.90 electrons, and dxy + dx²−y² − (dxz + dyz)/2 − dz² is −0.10, with z along the axis of Vzz; Pt2's d orbitals hold 8.92 electrons, and dxy + dx²−y² − (dxz + dyz)/2 − dz² is −0.03, with z along the axis of Vzz. These counts move charge from anions to cations, so they compare only between sites with like neighbours, and to about 0.03 electron. A positive imbalance makes Vzz more positive, but uneven p orbitals, which aren't counted, often outweigh it.", "The gradient at Pd, Pt1 and Pt2 is what is left of large parts that cancel. In our repeats of gradients over 0.3 × 10²¹ V/m² that passed our other checks, our DFT code's and VASP's sizes differed by over a quarter at 3 of 36 sites of Pd.", "At Mo and Pd, a coarser mesh of k-points may change the gradient by up to a quarter, or by 0.04 × 10²¹ V/m² where it is small.", "We haven't compared a gradient at Pt1 and Pt2 with measurement, so the known error doesn't cover it."]}, "run_times": {"this_property": ["Our DFT code, r²SCAN single point with electric field gradients (6 atoms, 4,200 k-points): 1.8 min on 4 vCPUs (Intel Xeon).", "Our DFT code, r²SCAN single point with electric field gradients on a coarser k-mesh as a check (6 atoms, 2,112 k-points): 31 s on 4 vCPUs (Intel Xeon).", "Our DFT code, r²SCAN single point (6 atoms, 972 k-points): 28 s on 4 vCPUs (AMD EPYC).", "Together these used 11 vCPU-minutes."]}}